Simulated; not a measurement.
{"formula": "BaAu2P4", "space_group": "Fddd", "property": "effective masses", "method": {"name": "r²SCAN without spin–orbit coupling or phonons, as the bare bands' conductivity masses, averaged over each edge's carriers at 300 K", "program": "The DFT code and BoltzTraP2 26.3.1", "known_error": "In our tests against HSE06 with spin–orbit coupling, r²SCAN's mean masses were 8% off for the electrons of 12 semiconductors and 13% off for the holes of nine, which were mostly too light."}, "notes": ["A carrier's mass is the harmonic mean over directions.", "The distance to the next band is the least at one k-point, among the states within 0.1 eV of the edge.", "Spin–orbit coupling on its heavy atoms can change the masses markedly.", "Values are capped at 50 mₑ. A heavier mass is only rough, and the interpolation's noise can make it far too light.", "Coordinates of k are in the reciprocal axes of the conventional cell."], "caution": "The crystal's structure or ground state is in some doubt; see the notes after the results.", "structure": {"origin_choice": 2, "cell": {"a": 6.464, "b": 9.048, "c": 22.311}, "sites": [["Ba", "8a", 0.125, 0.125, 0.125], ["Au", "16g", 0.125, 0.125, 0.2891], ["P", "32h", 0.0639, 0.0115, 0.546]], "relaxed_in": "r²SCAN", "starting_structure": "a measured one from the Crystallography Open Database"}, "values": {"electron_mass_mₑ": 0.41, "electron_masses_by_direction_mₑ": {"along b": 0.31, "along a": 0.41, "along c": 0.6}, "electron_density_of_states_mass_mₑ": 1.0, "effective_density_of_conduction_states_at_300_K_per_cm3": 2.6e+19, "conduction_bottom_at": "near k = (0, 0.72, 0)", "distance_to_the_next_conduction_band_eV": 0.28, "hole_mass_mₑ": 0.26, "hole_masses_by_direction_mₑ": {"along a": 0.13, "along b": 0.24, "along c": "over 50"}, "hole_density_of_states_mass_mₑ": 1.7, "effective_density_of_valence_states_at_300_K_per_cm3": 5.6e+19, "valence_top_at": "zone-boundary point k = (0.5, 0.5, 0.5)", "distance_to_the_next_valence_band_eV": 0.86}, "ground_state": {"method": "r²SCAN", "program": "dft", "energy_above_hull_meV_per_atom": 0, "magnetic_order": "none"}, "notes_on_the_results": {"notes": ["The conduction band comes within 0.02 eV of its bottom at a point near k = (0.71, 0, 0) too.", "Holes, whose edge lies at the zone-boundary point k = (0.5, 0.5, 0.5): 0.13 mₑ along a, 0.24 along b and 260 along c, with a harmonic mean of 0.26. Their density-of-states mass, with all bands and valleys, is 1.71 mₑ. At the edge's own wavevector, the next band lies 0.97 eV lower. Among the states within 0.1 eV of the edge, that vertical distance falls to about 0.86 eV.", "The remaining notes are on the crystal's structure and ground state.", "In r²SCAN, a gap as narrow as this crystal's is often half the real one, or less."]}, "run_times": {"this_property": ["r²SCAN single point with band energies, 6 runs (14 atoms, 96 k-points): from 8 s (bands at 40 k-points) to 20 s (bands at 320 k-points) on 16 vCPUs (AMD EPYC), summing to 98 s.", "r²SCAN single point with band energies (14 atoms, 96 k-points, bands at 2 k-points): 9 s on 4 vCPUs (AMD EPYC).", "BoltzTraP2, band interpolation and Boltzmann transport (14 atoms, 4 bands, 756 irreducible k-points): 21 s on 4 vCPUs (AMD EPYC).", "Together these used 28 vCPU-minutes."]}}